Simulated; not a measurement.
{"formula": "Ir", "space_group": "Fm-3m", "property": "relaxed structure and ground state", "method": {"name": "optB86b-vdW", "program": "VASP 6.6.1", "in_general": "The crystal is relaxed with density functional theory in VASP, a plane-wave PAW code, using optB86b-vdW, a nonlocal van der Waals functional, with spin. DFT starts from a learned potential's guess (PET-MAD or PET-OMat) where that lies near the starting structure, and from the starting structure too where the guess goes far. A few collinear magnetic orders are tried wherever a moment survives, and the relaxation keeps the starting symmetry unless such an order lowers it. All this is at 0 K, for perfectly ordered crystals, without zero-point energy, spin–orbit coupling or a Hubbard U. VASP gives the energies, forces and stresses, and our own optimiser moves the atoms and the cell, with the stress corrected for the finite cutoff."}, "values": {"volume_Å3_per_atom": 14.3, "density_g_per_cm3": 22.32, "formation_energy_eV_per_atom": 0.0, "band_gap_eV": 0.0, "magnetic_order": "none"}, "structure": {"cell": {"a": 3.853}, "sites": [["Ir", "4a", 0, 0, 0]], "relaxed_in": "optB86b-vdW", "starting_structure": "a measured one from the Crystallography Open Database", "before_relaxation": {"space_group": "Fm-3m", "cell": {"a": 3.839}, "sites": [["Ir", "4a", 0, 0, 0]]}}, "measured": ["Measured at an unlisted temperature: a = 3.839 Å (Wyckoff, Crystal Structures, volume 1, 1963; COD 9008470). The relaxed volume is 1.1% larger."], "notes_on_the_results": {"notes": ["Relaxed Ir: space group Fm-3m, 1 atom in the primitive cell, 14.30 Å³ per atom, 22.32 g/cm³", "Neighbours: Ir has 12 Ir at 2.72 Å [cuboctahedron].", "Formation energy: 0.000 eV per atom, from fcc Ir (space group Fm-3m).", "Magnetism: no moments. No lower state came from starting with parallel or opposed spins.", "Band gap (optB86b-vdW): none, so it is a metal. The density of states at the Fermi level, averaged over about 0.1 eV, is 0.95 per eV per atom."]}, "run_times": {"this_calculation": ["VASP, optB86b-vdW single point, 5 runs (light settings): from 10 s (1 atom, 14×14×14 k-mesh) to 29 s (2 atoms, 1,372 k-points, spin-polarised) on 16 vCPUs, summing to 97 s.", "The learned potential PET-OMat, finite-difference Hessian to precondition DFT's relaxation, 2 runs (1 atom): 8 to 9 s each on 4 vCPUs (AMD EPYC).", "VASP, optB86b-vdW relaxation, 2 runs (1 atom, 3 steps): 29 s (15×15×15 k-mesh) and 29 s (20×20×20 k-mesh) on 16 vCPUs.", "VASP, optB86b-vdW single point with band energies (1 atom, 14×14×14 k-mesh, bands at 232 k-points): 18 s on 16 vCPUs (Intel Xeon).", "Together these used 47 vCPU-minutes."]}}